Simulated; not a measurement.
{"formula": "Hf3P2", "space_group": "Pnma", "property": "surface energy and work function", "of": {"face": "(0 0 1)", "termination": "half a plane of P, with Hf at 0.63 Å beneath it as cut"}, "method": {"name": "r²SCAN on a slab", "program": "dft", "known_error": "In our r²SCAN tests, work functions were 0.2 eV too low on average and up to 0.7 (37 faces of 16 crystals), and five elements' mean surface energies within 21% of measurement; compounds' are untested."}, "notes": ["The surface stress is rough: in our test on one face of a metal, it went from 0.8 to 1.9 N/m with the mesh and the thickness.", "The cut leaves half of one plane on each side, and a face that ends in a whole plane can have very different values.", "The cut breaks 21.9 Hf–Hf (3.08 to 3.66 Å) and 21.9 Hf–P (2.59 to 2.73 Å) bonds per nm², for the two new faces together.", "The slab is bare and stoichiometric. A learned potential (PET-OMat) chose its cut and starting positions, from which r²SCAN relaxed it. A reconstruction may have been missed, and no other thickness was tried.", "The values leave out spin–orbit coupling."], "values": {"surface_energy_J_per_m2": 1.83, "work_function_eV": 3.71, "tensile_surface_stress_averaged_over_directions_N_per_m": 1.6, "outer_atoms_move_out_from_slab_middle_A": {"P": -0.23}}, "structure": {"cell": {"a": 10.174, "b": 3.583, "c": 9.823}, "sites": [["Hf", "4c", 0.0454, 0.25, 0.1269], ["Hf", "4c", 0.216, 0.25, 0.7983], ["Hf", "4c", 0.3745, 0.25, 0.0659], ["P", "4c", 0.307, 0.25, 0.5015], ["P", "4c", 0.4724, 0.25, 0.8222]], "relaxed_in": "r²SCAN", "starting_structure": "a measured one from the Crystallography Open Database", "slab": {"atoms": 40, "thickness_A": 19.6, "surface_cell": {"a": 3.58, "b": 10.17, "gamma": 90.0}}}, "ground_state": {"method": "r²SCAN", "program": "dft", "energy_above_hull_meV_per_atom": 0, "magnetic_order": "none"}, "run_times": {"this_property": ["The learned potential PET-OMat, first guess at the structure, which DFT may not use (20 atoms): 10 s on 4 vCPUs (AMD EPYC).", "The learned potential PET-OMat, screening and relaxations of candidate slabs, 3 runs (at most 112 atoms): from 66 s (1 face) to 3.9 min (13 faces) on 16 vCPUs (AMD EPYC), summing to 6.4 min.", "r²SCAN relaxation in a fixed cell, 3 runs (cell with vacuum): from 73 s (40 atoms, 44 k-points, 5 steps) to 3.4 min (100 atoms, 12 k-points, 5 steps) on 16 vCPUs (AMD EPYC), summing to 6.3 min.", "r²SCAN single point, 3 runs (cell with vacuum): from 74 s (40 atoms, 96 k-points) to 3.5 min (100 atoms, 24 k-points) on 16 vCPUs, summing to 8.2 min.", "r²SCAN single point (20 atoms, 648 k-points): 5 s on one H100 GPU.", "r²SCAN single point, 2 runs (20 atoms, 672 k-points): 2.0 to 5.8 min each on 4 vCPUs.", "Together these used 6.1 vCPU-hours and 5 s of an H100.", "These runs were for 3 cuts of its faces together."]}}